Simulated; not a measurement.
{"formula": "AgTiPS5", "space_group": "P-1", "property": "band gap", "method": {"name": "HSE06, without phonons or spin–orbit coupling, but for the values that name the coupling", "program": "dft", "known_error": "In our tests on nine compounds of Cu with an early transition metal, HSE06 was usually too wide, by 0.3 eV on average, and in two such oxides of Ag it was within 0.25."}, "notes": ["Coordinates of k are in the reciprocal axes of the conventional cell."], "structure": {"cell": {"a": 7.165, "b": 6.965, "c": 15.12, "alpha": 78.57, "beta": 89.7, "gamma": 77.27}, "sites": [["Ag", "2i", 0.0471, 0.2824, 0.3679], ["Ag", "2i", 0.4467, 0.7542, 0.8471], ["Ti", "2i", 0.2258, 0.4987, 0.5], ["Ti", "2i", 0.2731, 0.5024, -0.0002], ["P", "2i", 0.0648, 0.2019, 0.1395], ["P", "2i", 0.461, 0.6693, 0.6352], ["S", "2i", 0.0024, 0.4855, 0.8853], ["S", "2i", 0.0517, 0.2484, 0.5393], ["S", "2i", 0.0986, 0.0426, 0.2637], ["S", "2i", 0.1486, 0.859, 0.9355], ["S", "2i", 0.273, 0.5259, 0.3375], ["S", "2i", 0.2813, 0.4701, 0.6635], ["S", "2i", 0.3037, 0.1447, 0.0621], ["S", "2i", 0.4111, 0.9104, 0.6885], ["S", "2i", 0.4426, 0.7535, 0.4961], ["S", "2i", 0.4749, 0.6143, 0.0899]], "relaxed_in": "r²SCAN+rVV10", "starting_structure": "a guess, made by putting other elements into another crystal's structure, and relaxing or resizing it with learned potentials"}, "values": {"band_gap_eV": 1.64, "gap_type": "indirect", "valence_top_at": "zone-boundary point k = (0.5, 0, −0.5)", "conduction_bottom_at": "Γ", "least_direct_gap_eV": 1.76, "least_direct_gap_at": "Γ", "band_gap_with_spin_orbit_eV": 1.64}, "ground_state": {"method": "r²SCAN+rVV10", "program": "dft", "energy_above_hull_meV_per_atom": 9, "band_gap_eV": 0.92, "magnetic_order": "none"}, "notes_on_the_results": {"notes": ["Spin–orbit coupling doesn't change the gap in r²SCAN on this structure, and so is taken not to change HSE06's."]}, "run_times": {"this_property": ["HSE06 single point with band energies (32 atoms, 12 k-points, bands at 7 k-points): 38 s on 32 vCPUs (AMD EPYC).", "r²SCAN single point, 2 runs (32 atoms): 13 s (18 k-points) and 24 s (60 k-points) on 16 vCPUs (AMD EPYC).", "r²SCAN single point with band energies, 2 runs (32 atoms, 40 k-points): 30 s (bands at 29 k-points) and 41 s (bands at 111 k-points) on 16 vCPUs (AMD EPYC).", "r²SCAN+SOC single point with band energies (32 atoms, 24 k-points, with a search for the band edges over many further k-points): 39 s on 16 vCPUs (AMD EPYC).", "Together these used 59 vCPU-minutes.", "Of these, the runs added for a study of the band edges with spin–orbit coupling (methods run: r²SCAN, r²SCAN+SOC) used 39 vCPU-minutes.", "A calculation may also rest on runs that weren't added for it."]}}